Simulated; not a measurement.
{"formula": "ScCoGa", "space_group": "C2/m", "property": "magnetic ground state among collinear orders", "method": {"name": "r²SCAN", "program": "dft", "known_error": "On metals of V to Ni other than oxides and halides in our tests, it told rightly whether a magnet has a net moment or is an antiferromagnet in 82 of 96, made strong magnets' net moments 14% too large on average, and gave moments to 13 of 22 that have no magnetic order. Its competing phases and elements may have used any of our builds. Put on one zero, their energies agreed within 0.13 meV per atom in nine of ten, but about one magnetic run in fifty ended in another state."}, "notes": ["The moments are spins alone, and a site's is that within a sphere whose radius is about 0.4 of its atom's shortest bond.", "r²SCAN puts the magnetic metals Cr, Fe and Co too low in energy beside many of their compounds, so one that has been made can seem unstable, most of all where that element is among its competing phases.", "Plain r²SCAN's moments in the antiferromagnetic metals that we tested were about right where the measured ones are large, but 1 to 2 μB too high where those are about 2 μB or less. Plain r²SCAN also gives moments, small or large, to many metals that have no magnetic order."], "caution": "Some of these results are doubtful; see the notes after them.", "structure": {"cell": {"a": 9.318, "b": 4.109, "c": 6.514, "beta": 130.32}, "sites": [["Sc", "4i", 0.0597, 0, 0.3121], ["Co", "4i", 0.355, 0, 0.3054], ["Ga", "4i", 0.324, 0, 0.8929]], "relaxed_in": "r²SCAN", "starting_structure": "a guess, made by putting other elements into another crystal's structure, and relaxing or resizing it with learned potentials"}, "values": {"magnetic_order": "antiferromagnetic", "kind_of_order_is_decided_in_this_method": true, "net_moment_μB_per_formula_unit": 0.0, "site_moments_μB": {"Sc": [0.16, -0.16], "Co": [1.29, -1.29]}, "list_of_orders": [{"order": "spins opposed in none of the Co–Co pairs at 2.28 Å, half at 3.52 Å, half at 4.81 Å and all at 6.10 Å", "energy_meV_per_magnetic_atom": -8.8}, {"order": "spins opposed in none of the Co–Co pairs at 2.28 Å, half at 3.52 Å, half at 4.81 Å and none at 6.10 Å", "energy_meV_per_magnetic_atom": -8.0}, {"order": "parallel spins", "energy_meV_per_magnetic_atom": 0}, {"order": "the ground state's order (spins opposed in none of the Co–Co pairs at 2.28 Å, all at 3.52 Å, none at 4.81 Å and all at 6.10 Å)", "energy_meV_per_magnetic_atom": 8.0}, {"order": "spins opposed in all of the Co–Co pairs at 2.28 Å, none at 3.52 Å, all at 4.81 Å and none at 6.10 Å", "energy_meV_per_magnetic_atom": 163}]}, "ground_state": {"method": "r²SCAN", "program": "dft", "energy_above_hull_meV_per_atom": 58}, "notes_on_the_results": {"notes": ["By their coarse meshes of k-points, the list's energies can be several meV off.", "Another structure of this formula, one built by analogy with a form of YCoGa, in space group Pnma, lies 22 meV per atom below the crystal.", "Spins are parallel out to 2.21 Å, and opposed in all of the Co–Co pairs at 3.72 Å and in none at 4.11 Å. The spins form (001) layers 1.9 to 3.0 Å apart, two up and two down.", "This is the lowest state found from 14 collinear starts. The list's distances and energies, per Co, are from rougher runs with fewer k-points, on the structure relaxed from parallel spins. With the two compared states relaxed and with the full k-points, this state lies 40 meV per Co below parallel spins. The order that is lowest in the list was relaxed too, and ended clearly higher. The list leaves out further states, from +4.5 up.", "This order ends lower than in the list, after a relaxation that strains the crystal by up to 3.3% and shifts atoms by up to 0.09 Å."]}}